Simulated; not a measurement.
{"formula": "MgIn2S4", "space_group": "Imma", "property": "the elastic constants, and the bulk, shear and Young's moduli, in a hybrid", "method": {"name": "small strains in a hybrid, starting from the crystal as relaxed in HSEsol", "program": "dft", "run_in": "HSEsol", "as_run": ["The DFT code strained the relaxed crystal in HSEsol. Its stresses are corrected for a coarse k-mesh by runs of r²SCAN."], "by_quantity": ["elastic constant C₁₁, elastic constant C₁₂, elastic constant C₁₃, elastic constant C₃₃, elastic constant C₄₄, elastic constant C₆₆: HSEsol; in the model cell's axes, which needn't be the real crystal's"], "in_general": "The crystal is strained slightly along each independent direction, in the hybrid that relaxed it and its own magnetic order. Each cell's atoms are relaxed on a coarse k-mesh, and r²SCAN's change of stress on a fine one corrects for that, except in a magnetic or correlated insulator, or where a strain nearly closes r²SCAN's gap. The moduli are Hill's means at 0 K. The DFT code relaxes the crystal and each strained cell's atoms, and gives the stresses. Our own scripts combine them and fit the constants.", "caveats": ["The real crystal is a cubic spinel that is mostly inverse, with Mg and In mixed on the octahedral sites. This is an ordered model of the wholly inverse one, in Imma, whose a and b axes lie at 45° to the cube's."]}, "notes": ["The DFT code strained the relaxed crystal in HSEsol. Its stresses are corrected for a coarse k-mesh by runs of r²SCAN."], "values": {"bulk_modulus_in_GPa": 80, "shear_modulus_in_GPa": 30, "Young's_modulus_in_GPa": 80}, "structure": {"cell": {"a": 7.594, "b": 7.498, "c": 10.622}, "sites": [["Mg", "4a", 0, 0, 0], ["In", "4c", 0.25, 0.25, 0.25], ["In", "4e", 0, 0.25, 0.6152], ["S", "8h", 0, 0.0125, 0.242], ["S", "8i", 0.2286, 0.25, 0.0085]], "relaxed_in": "HSEsol", "starting_structure": "a guess, made by putting its elements into the structure of NiFe2O4 from the Materials Project"}, "notes_on_the_results": {"notes": ["Elastic constants in GPa (atoms relaxed under strains of about 1%, x along a and y in the plane of a and b): C₁₁ = 135, C₁₂ = 42.1, C₁₃ = 68.9, C₂₂ = 123, C₂₃ = 67.9, C₃₃ = 103, C₄₄ = 42.4, C₅₅ = 44.9, C₆₆ = 17.1.", "A polycrystal, by Hill's mean: bulk modulus 79.9 GPa, shear modulus 30.0 GPa, Young's modulus 79.9 GPa, Poisson's ratio 0.33.", "Held at HSEsol's lattice and not its own, and with its atoms relaxed, r²SCAN gives a bulk modulus of 84.7 GPa and a shear modulus of 29.0 GPa."]}, "run_times": {"this_calculation": ["r²SCAN relaxation in a fixed cell for the elastic constants, 7 runs (14 atoms, 72 k-points, 4 steps): 10 to 32 s each on 16 vCPUs, summing to 1.8 min.", "HSEsol relaxation in a fixed cell for the elastic constants, 6 runs (14 atoms, 16 k-points, 3 steps): 65 s to 2.6 min each on 16 vCPUs, summing to 9.3 min.", "r²SCAN single point for the elastic constants, 12 runs (14 atoms): from 5 s (16 k-points) to 12 s (72 k-points) on 4 vCPUs (AMD EPYC), summing to 1.7 min.", "Together these used 3.1 vCPU-hours."]}}